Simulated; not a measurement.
{"formula": "Li4PmTm3Te8", "space_group": "R-3m", "property": "refractive index and optical absorption", "method": {"name": "r²SCAN+rVV10 by independent particles, moved to HSE06's gap, without excitons, local fields, phonons or spin–orbit coupling", "program": "our DFT code", "known_error": "We have no test with 4f electrons held in the core, and in our tests on 54 other crystals with direct gaps over 1.2 eV, it missed the refractive index measured below the gap by 3% on average."}, "notes": ["If p, d or f levels of Te form a band edge, spin–orbit coupling mixes them, which can brighten a weak or forbidden transition, though not one that parity forbids. The 4f electrons of Pm and Tm are held in the core, so every transition from or to them is missing, and the real crystal can absorb light below these onsets.", "The onsets share the error of HSE06's gap. In our tests on six semiconductors with 4f electrons in the core, HSE06's gap was narrower than the measured one, mostly an edge of absorption, by 0.35 eV on average and by up to 0.6.", "The remaining notes are on the crystal's structure and ground state.", "Pm and Tm are calculated as trivalent, with their 4f electrons held in the core, so those moments and levels are left out. Their PAW files are pslibrary's, regenerated with an added f projector that was set by agreement with VASP.", "Tm's empty 4f level may really lie below the conduction band, and narrow the gap.", "The gap in r²SCAN+rVV10 is typically 20 to 30% too narrow, by our tests.", "With spin–orbit coupling a gap in r²SCAN+rVV10 is usually too narrow, so it needn't be nearer the real one than the gap without.", "The ground state's values with spin–orbit coupling are our DFT code's without it, plus the changes that VASP finds in r²SCAN, since our DFT code can't add it with our PAW files that hold 4f electrons in the core."], "caution": "Some of these results are doubtful; see the notes after them.", "values": {"refractive_index_at_long_wavelengths": 2.77, "electronic_permittivity": 7.69, "refractive_index_at_589_nm": 3.16, "refractive_index_at_589_nm_by_polarisation": {"across c": 3.25, "along c": 2.97}, "birefringence_at_long_wavelengths": 0.139, "birefringence_at_589_nm": 0.277, "abbe_number": null, "onset_of_direct_absorption_at_1_per_μm_eV": 2.71, "onset_above_band_gap_eV": 1.15, "onset_of_direct_absorption_at_10_per_μm_eV": 2.87, "direct_absorption_at_589_nm_per_μm": 0.23, "efficiency_of_an_ideal_solar_cell_0.5_μm_thick_by_direct_absorption_percent": 9.5}, "structure": {"cell": {"a": 8.616, "c": 21.025}, "sites": [["Li", "3a", 0, 0, 0], ["Li", "9e", 0.5, 0, 0], ["Pm", "3b", 0, 0, 0.5], ["Tm", "9d", 0.5, 0, 0.5], ["Te", "6c", 0, 0, 0.2501], ["Te", "18h", 0.1626, 0.8374, 0.0817]], "relaxed_in": "r²SCAN+rVV10", "starting_structure": "a calculated one from the Alexandria database"}, "ground_state": {"method": "r²SCAN+rVV10", "program": "our DFT code", "energy_above_hull_meV_per_atom": 5, "magnetic_order_without_4f_moments": "none"}, "notes_on_the_results": {"notes": ["Every transition is moved up by 0.32 eV, which makes the least direct gap 1.56 eV, as in HSE06. That is also its band gap. The calculated cell is nearly 4 copies of a smaller one, whose bands it folds together, so the least direct gap here may be an indirect gap of that smaller cell.", "The transition across r²SCAN+rVV10's least direct gap, at Γ in this cell's folded zone, is weak: its Kane energy 2|p|²/m is 0.03 eV, as a mean over polarisations. Several states lie at each end, and the Kane energy is summed over those at one end. The first transition at that point whose mean Kane energy is 1 eV or more lies 1.32 eV higher.", "Direct absorption that is under 1 per μm, but can still matter in a thick piece, begins at the least direct gap of 1.56 eV.", "The polarisations' onsets lie close together: their spread, from where one reaches 1 per μm to where all do, is 0.07 eV.", "Up to 9 eV, the mean ε₂, smoothed by 0.1 eV, has peaks of 16 at 3.1 eV and 12 at 5.7 eV.", "Light of 589 nm lies above the direct gap, so the index there is the real part of a complex one, which we haven't tested and which can change fast with the wavelength. The mean index rises by 0.4840 from 656 to 486 nm, for an Abbe number of 4.5, which doesn't count, since the crystal absorbs at or near those wavelengths.", "Sunlight (AM1.5G) offers 26.9 mA/cm² above the band gap of 1.56 eV, of which a film 500 nm thick on a mirror, with no reflection at its front, absorbs 8.4. With only the radiative loss of a perfect absorber with that gap, a film's efficiency would be 9.5%.", "Spin–orbit coupling, which is left out, narrows the band gap by an estimated 0.30 eV, and may move the onsets by as much. The absorption at 589 nm could then be much stronger. A solar cell's efficiency could be far from this one.", "The remaining notes are on the crystal's structure and ground state.", "The ground state's band edges weren't searched for again with spin–orbit coupling, so its gap with that may be too wide."]}, "run_times": {"this_property": ["Our DFT code, HSE06 single point with band energies (16 atoms, 50 k-points, bands at 1 k-point): 5.4 min on 16 vCPUs (Intel Xeon).", "Our DFT code, r²SCAN+rVV10 single point with independent-particle optics (16 atoms, 50 k-points, 192 bands, k·p interpolation between the k-points): 2.5 min on 4 vCPUs (Intel Xeon).", "Our DFT code, r²SCAN+rVV10 single point with independent-particle optics (16 atoms, 50 k-points, 1 k-point for the optics, 45 empty bands): 80 s on 4 vCPUs (Intel Xeon).", "Together these used 1.7 vCPU-hours."]}}